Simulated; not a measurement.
{"formula": "LiY5S8", "space_group": "I-4", "property": "refractive index and optical absorption", "method": {"name": "r²SCAN by independent particles, moved to HSE06's gap, without excitons, local fields, phonons or spin–orbit coupling", "program": "dft", "known_error": "In our tests on 54 crystals with direct gaps over 1.2 eV, it missed the refractive index measured below the gap by 3% on average, while Abbe numbers were about a quarter too high, and absorption near the edge was often only half the measured."}, "notes": ["The onsets share the error of HSE06's gap. In our tests on 150 semiconductors to which it gave 1 to 4 eV, HSE06 missed the measured gap by 0.3 eV on average, and was up to about 1 eV too narrow in ionic ones.", "The remaining notes are on the crystal's structure and ground state.", "The gap in r²SCAN is typically 20 to 30% too narrow, by our tests."], "structure": {"cell": {"a": 8.294, "c": 8.351}, "sites": [["Li", "2a", 0, 0, 0], ["Y", "2c", 0, 0.5, 0.25], ["Y", "8g", 0.1326, 0.2537, 0.6293], ["S", "8g", 0.0685, 0.3157, 0.947], ["S", "8g", 0.0705, 0.1856, 0.3164]], "relaxed_in": "r²SCAN", "starting_structure": "a calculated one from the Alexandria database"}, "values": {"refractive_index_at_long_wavelengths": 2.61, "electronic_permittivity": 6.79, "refractive_index_at_589_nm": 2.77, "refractive_index_at_589_nm_by_polarisation": {"across c": 2.76, "along c": 2.79}, "birefringence_at_long_wavelengths": 0.029, "birefringence_at_589_nm": 0.031, "abbe_number": 12, "onset_of_direct_absorption_at_1_per_μm_eV": 3.19, "onset_above_band_gap_eV": 0.27, "onset_of_direct_absorption_at_10_per_μm_eV": 3.68, "direct_absorption_at_589_nm_per_μm": 0, "efficiency_of_an_ideal_solar_cell_0.5_μm_thick_by_direct_absorption_percent": 3.4}, "ground_state": {"method": "r²SCAN", "program": "dft", "energy_above_hull_meV_per_atom": 46, "magnetic_order": "none"}, "notes_on_the_results": {"notes": ["Every transition is moved up by 0.52 eV, which makes the least direct gap 2.92 eV, as in HSE06. That is also its band gap.", "The transition across r²SCAN's least direct gap, at Γ, is weak: its Kane energy 2|p|²/m is 0.42 eV, as a mean over polarisations (0.63 across c and 0.00 along c). That is summed over the 2 transitions within about 0.03 eV of the lowest. The first transition at that point whose mean Kane energy is 1 eV or more lies 0.61 eV higher.", "Some polarisation reaches 1 per μm at 3.12 eV, and at 3.29 eV all of them do, a spread of 0.17 eV. By axis, it is first reached at 3.12 eV across c and 3.29 eV along c.", "Up to 10 eV, the mean ε₂, smoothed by 0.1 eV, has a peak of 11 at 5.4 eV.", "Sunlight (AM1.5G) offers 2.3 mA/cm² above the band gap of 2.92 eV, of which a film 500 nm thick on a mirror, with no reflection at its front, absorbs 1.4. With only the radiative loss of a perfect absorber with that gap, a film's efficiency would be 3.4%."]}, "run_times": {"this_property": ["HSE06 single point (14 atoms, 32 k-points): 12 s on 16 vCPUs (Intel Xeon).", "r²SCAN single point with independent-particle optics (14 atoms, 4×4×4 k-mesh, 134 bands, k·p interpolation between the k-points): 68 s on 4 vCPUs (Intel Xeon).", "r²SCAN single point with independent-particle optics (14 atoms, 4×4×4 k-mesh, 1 k-point for the optics, 48 empty bands): 21 s on 4 vCPUs (Intel Xeon).", "Together these used 9.1 vCPU-minutes."]}}